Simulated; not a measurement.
{"formula": "Sc6Ir5Ge", "space_group": "Immm", "property": "Mössbauer parameters", "of": {"nucleus": "193Ir"}, "method": {"name": "r²SCAN", "program": "dft", "known_error": "These runs use's own PAW data, which differ from the ground state's."}, "notes": ["Spin–orbit coupling is left out, which can move the gradients at and beside Ir. In our tests it moved some heavy elements' by next to nothing, and Bi's in Bi₂Se₃ by over half."], "caution": "Some of these results are doubtful; see the notes after them.", "structure": {"cell": {"a": 4.587, "b": 6.417, "c": 13.802}, "sites": [["Sc", "4g", 0, 0.2453, 0], ["Sc", "8l", 0, 0.252, 0.3314], ["Ir", "2b", 0, 0.5, 0.5], ["Ir", "4i", 0, 0, 0.1663], ["Ir", "4j", 0.5, 0, 0.3324], ["Ge", "2c", 0.5, 0.5, 0]], "relaxed_in": "r²SCAN", "starting_structure": "a calculated one from the Alexandria database"}, "values": {"sites": {"Ir1": {"isomer_shift_mm_per_s": 1.32, "quadrupole_splitting_mm_per_s": -0.51, "Vzz_1e21_V_per_m2": -3.06, "asymmetry": 0.71, "Vzz_axis": "along c"}, "Ir2": {"isomer_shift_mm_per_s": 1.09, "quadrupole_splitting_mm_per_s": 0.09, "Vzz_1e21_V_per_m2": 0.56, "asymmetry": 0.35, "Vzz_axis": "along a"}, "Ir3": {"isomer_shift_mm_per_s": 1.23, "quadrupole_splitting_mm_per_s": 0.19, "Vzz_1e21_V_per_m2": 1.16, "asymmetry": 0.7, "Vzz_axis": "along c"}}, "mean_isomer_shift_mm_per_s": 1.19}, "ground_state": {"method": "r²SCAN", "program": "dft", "energy_above_hull_meV_per_atom": 66, "magnetic_order": "none"}, "notes_on_the_results": {"notes": ["The parameters are for atoms at rest. Velocities are for the γ ray of 73 keV. The splitting has the sign of eQVzz, for the ground level's tabulated quadrupole moment Q of +751 mb (Stone, IAEA, INDC(NDS)-0833, 2021). A site's number counts its element's sites in the structure's order.", "At Ir1, a coarser mesh of k-points changes the quadrupole splitting by 0.03 mm/s.", "By Löwdin's projections in the DFT code, Ir1's d orbitals hold 8.11 electrons, and dxy + dx²−y² − (dxz + dyz)/2 − dz² is 0.00, with z along the axis of Vzz; Ir2's d orbitals hold 8.11 electrons, and dxy + dx²−y² − (dxz + dyz)/2 − dz² is −0.02, with z along the axis of Vzz; Ir3's d orbitals hold 8.11 electrons, and dxy + dx²−y² − (dxz + dyz)/2 − dz² is −0.01, with z along the axis of Vzz. These counts move charge from anions to cations, so they compare only between sites with like neighbours, and to about 0.03 electron. A positive imbalance makes Vzz more positive, but uneven p orbitals, which aren't counted, often outweigh it.", "The isomer shift is against Ir metal, from the density at the nucleus by a straight line that is fitted to the measured shifts of 7 sites. So few sites make the known error itself unsure, and five of them are complex ions, which we calculated in salts of our own choice."]}, "run_times": {"this_property": ["r²SCAN single point with electric field gradients (12 atoms, 960 k-points): 4.4 min on 4 vCPUs (Intel Xeon).", "r²SCAN single point with electric field gradients on a coarser k-mesh as a check (12 atoms, 480 k-points): 68 s on 4 vCPUs (Intel Xeon).", "r²SCAN single point (12 atoms, 480 k-points): 11 s on 16 vCPUs (AMD EPYC).", "Together these used 25 vCPU-minutes."]}}